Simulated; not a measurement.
{"formula": "Mg2VO4", "space_group": "I4_1/amd", "property": "surface energy and band edges", "of": {"face": "(1 0 3)", "terminations": ["O (out of 4 O), with Mg at 0.67 Å, 3 O (out of 4 O) at 1.26 Å and V at 1.62 Å beneath it as cut", "O (out of 4 O), with 3 O (out of 4 O) at 1.26 Å and V at 1.62 Å beneath it as cut"]}, "method": {"name": "r²SCAN+U (U = 1 eV on V) on a slab", "program": "dft"}, "notes": ["The cut isn't flat, but goes round some atoms.", "The cut breaks 26.4 Mg–O (2.07 to 2.08 Å) bonds per nm², for the two new faces together.", "The slab's two sides differ, so its energy and stress are their means, and any pair of numbers is in the order of the terminations.", "In the slab, the orbitals that have a U started from the crystal's own filling. The free atoms were slightly shaken. The outer ions' other fillings weren't searched, and one may lie lower.", "The slab is bare and stoichiometric. A learned potential (PET-OMat) chose its cut and starting positions, from which r²SCAN+U relaxed it, with its middle held.", "The remaining notes are on the crystal's structure and ground state.", "A real form can lie above another if it is made at high pressure or temperature. DFT can also misrank two forms, as r²SCAN puts rutile above anatase, and hcp Co above bcc.", "r²SCAN+U can choose the wrong magnetic order, or give one to a crystal that really has none.", "A U can give moments to a compound with one d electron that really has none, as it does the metal SrVO₃, and VO₂, whose ions really pair."], "caution": "Some of these results are doubtful; see the notes after them.", "structure": {"origin_choice": 2, "cell": {"a": 5.84, "c": 8.467}, "sites": [["Mg", "8c", 0, 0, 0], ["V", "4b", 0, 0.25, 0.375], ["O", "16h", 0, 0.0018, 0.2454]], "relaxed_in": "r²SCAN+U (U = 1 eV on V)", "starting_structure": "a calculated one from the Materials Project", "slab": {"atoms": 70, "thickness_A": 12.7, "surface_cell": {"a": 5.84, "b": 10.16, "gamma": 106.7}}}, "values": {"mean_surface_energy_J_per_m2": null, "ionisation_energy_eV": null, "electron_affinity_eV": null}, "ground_state": {"method": "r²SCAN+U", "program": "dft", "energy_above_hull_meV_per_atom": 43, "magnetic_order": "ferromagnetic", "kind_of_order_is_decided_in_this_method": false}, "notes_on_the_results": {"notes": ["The slab, or the cell that it's set against, may not have kept the crystal's state of spins and orbitals, since the slab has under a quarter of that cell's gap. So its figures are unreliable, and none is given as a value.", "The remaining notes are on the crystal's structure and ground state.", "Another structure of this formula, one built by analogy in space group Imma, lies 29 meV per atom below the crystal.", "The magnetic order is undecided, since the lowest states are too close to rank with confidence.", "The gap depends on the order: in r²SCAN+U and on the same k-points, another state, with opposed spins and no net moment, has a gap that is 0.11 eV wider."], "on_the_method": {"known_error": "None applies, since it gives no value."}}, "run_times": {"this_property": ["The learned potential PET-OMat, first guess at the structure, which DFT may not use (14 atoms): 12 s on 4 vCPUs (AMD EPYC).", "The learned potential PET-OMat, screening and relaxations of candidate slabs, 4 runs: from 1.7 min (at most 96 atoms, 1 face) to 4.6 min (at most 96 atoms, 12 faces) on 16 vCPUs (Intel Xeon), summing to 12 min.", "r²SCAN+U relaxation in a fixed cell, 8 runs (spin-polarised): from 1.9 min (14 atoms, 200 k-points, 5 steps) to 58 min (70 atoms, 12 k-points, cell with vacuum, 17 steps) on 16 vCPUs (AMD EPYC), summing to 2.2 h.", "r²SCAN+U relaxation in a fixed cell, 3 runs (spin-polarised, cell with vacuum): from 31 min (70 atoms, 28 k-points, 6 steps) to 4.2 h (98 atoms, 12 k-points, 9 steps) on 32 vCPUs (AMD EPYC), summing to 5.5 h.", "r²SCAN+U single point, 3 runs (14 atoms, spin-polarised): from 44 s (200 k-points) to 64 s (210 k-points) on 4 vCPUs (AMD EPYC), summing to 2.5 min.", "r²SCAN+U single point, 12 runs (spin-polarised): from 37 s (42 atoms, 9 k-points, cell with vacuum) to 38 min (98 atoms, 15 k-points, cell with vacuum) on 16 vCPUs (AMD EPYC), summing to 1.8 h.", "r²SCAN+U single point, 2 runs (60 k-points, spin-polarised, cell with vacuum): 27 min (70 atoms) and 97 min (98 atoms) on 32 vCPUs.", "r²SCAN+U relaxation in a fixed cell, with its SCF unconverged, 2 runs (spin-polarised, cell with vacuum): 42 min (70 atoms, 16 k-points, 2 steps) and 2.5 h (98 atoms, 12 k-points, 5 steps) on 16 vCPUs (AMD EPYC).", "r²SCAN+U single point with band energies, 2 runs (70 atoms, 25 k-points, bands at 38 k-points, spin-polarised, cell with vacuum): 11 to 12 min each on 16 vCPUs (AMD EPYC).", "r²SCAN+U single point with band energies, 2 runs (14 atoms, bands at 1 k-point, spin-polarised): 12 s (75 k-points) and 16 s (5×5×5 k-mesh) on 4 vCPUs (AMD EPYC).", "r²SCAN+U single point with band energies (98 atoms, 15 k-points, bands at 22 k-points, spin-polarised, cell with vacuum): 14 min on 32 vCPUs (AMD EPYC).", "HSE06 single point with band energies (14 atoms, 75 k-points, bands at 3 k-points, spin-polarised): 71 s on 16 vCPUs (Intel Xeon).", "HSE06 single point, 2 runs (42 atoms, 9 k-points, spin-polarised, cell with vacuum): 30 to 36 min each on 16 vCPUs (AMD EPYC).", "HSE06 single point, unfinished (70 atoms, 6 k-points, spin-polarised, cell with vacuum): 13 h on 16 vCPUs (AMD EPYC).", "Together these used 592 vCPU-hours.", "These runs were for 4 cuts of its faces together."]}}